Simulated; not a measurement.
{"formula": "Pd3Bi2S2", "space_group": "I2_13", "property": "Seebeck coefficient against doping and temperature", "of": {"carriers": "holes"}, "method": {"name": "Boltzmann equation at a constant relaxation time, on r²SCAN's bands with spin–orbit coupling", "program": "The DFT code and BoltzTraP2 26.3.1", "known_error": "In our tests on six undoped semimetals at 300 K, it had the wrong sign in four, and missed the measured coefficients by 9 to 177 μV/K. In later tests with the DFT code on ScAs and WSi₂, whose bands overlap by over 1 eV, it had the right signs, and missed their small coefficients by up to 7 μV/K. Our only test on a doped crystal whose bands overlap by over 0.1 eV in r²SCAN was Cu₃SbSe₄, which is really a semiconductor, and there it missed measured coefficients by up to 340 μV/K."}, "notes": ["Each mass is that of one parabolic band with as many holes and the same conductivity or Seebeck coefficient. Those are of the holes alone, and count the undoped crystal's own among them.", "While one sign of carrier conducts, the coefficient depends on how the relaxation time changes with energy, and not on its length. The second set of values has scattering in proportion to the density of states, which in doped crystals missed measurements by more, nearly always falling short, and sometimes had the wrong sign. Among undoped semimetals it had the measured sign in CoSi, NbP, NbAs, TaAs and ScAs, but on r²SCAN's bands not in Fe₂VAl.", "Doping only moves the Fermi level in the static crystal's bands, which is crude at 10²¹ per cm³. Phonon drag and polarons are left out, and whether the crystal can be so doped or so heated isn't calculated."], "caution": "Some of these results are doubtful; see the notes after them.", "values": {"net_doping_per_cm3": [1e+18, 1e+19, 1e+20, 1e+21], "seebeck_coefficient_microvolt_per_K": {"300 K": [-2, -2, -2, 0], "600 K": [-4, -4, -3, 1], "900 K": [-5, -5, -4, -2]}, "seebeck_coefficient_with_scattering_by_density_of_states_microvolt_per_K": {"300 K": [12, 12, 12, 6], "600 K": [12, 12, 11, 0], "900 K": [5, 5, 4, -5]}, "conductivity_over_relaxation_time_1e18_per_ohm_m_s": {"300 K": [150, 150, 150, 150], "600 K": [150, 150, 150, 150], "900 K": [150, 150, 150, 150]}, "undoped_seebeck_coefficient_microvolt_per_K": {"300 K": -2, "600 K": -4, "900 K": -5}, "undoped_seebeck_coefficient_with_scattering_by_density_of_states_microvolt_per_K": {"300 K": 12, "600 K": 12, "900 K": 5}, "undoped_conductivity_over_relaxation_time_1e18_per_ohm_m_s": {"300 K": 150, "600 K": 150, "900 K": 150}, "undoped_carriers_of_each_sign_per_cm3": {"300 K": 1.3e+21, "600 K": 1.4e+21, "900 K": 1.5e+21}, "fermi_level_below_the_valence_band_top_eV": {"300 K": [1.35, 1.35, 1.36, 1.44], "600 K": [1.36, 1.36, 1.37, 1.44], "900 K": [1.36, 1.36, 1.37, 1.44]}, "conductivity_mass_in_electron_masses": {"300 K": [0.43, 0.43, 0.44, 0.48], "600 K": [0.45, 0.45, 0.46, 0.51], "900 K": [0.49, 0.49, 0.49, 0.55]}, "seebeck_mass_in_electron_masses": {"300 K": [0.61, 0.61, 0.62, 0.73], "600 K": [0.6, 0.6, 0.61, 0.68], "900 K": [0.57, 0.57, 0.58, 0.61]}, "highest_power_factor_over_relaxation_time_1e10_W_per_m_K2_s": {"300 K": 0.0029, "600 K": 0.0059}, "doping_at_that_power_factor_per_cm3": {"300 K": 1e+21, "600 K": 1e+21}, "seebeck_coefficient_at_that_power_factor_microvolt_per_K": {"300 K": 0, "600 K": 1}, "overlap_of_these_bands_eV": 2.04}, "structure": {"cell": {"a": 8.389}, "sites": [["Pd", "12b", 0.2814, 0, 0.25], ["Bi", "8a", 0.005, 0.005, 0.005], ["S", "8a", 0.2774, 0.2774, 0.2774]], "relaxed_in": "r²SCAN", "starting_structure": "a calculated one from the Materials Project"}, "ground_state": {"method": "r²SCAN", "program": "dft", "energy_above_hull_meV_per_atom": 0, "magnetic_order": "none"}, "notes_on_the_results": {"notes": ["The undoped crystal's own electrons and holes change the coefficient by 10 μV/K or more up to 10²¹ per cm³ at 300 K, up to 10²¹ at 600 K and up to 10²¹ at 900 K, and the second set's often at heavier doping and lower temperature too. Those values, of which some even have their sign reversed, hang on the overlap, and on giving electrons and holes the same relaxation time. r²SCAN can close a real gap.", "The bands have an overlap of 2.04 eV, against an overlap of 1.87 eV without spin–orbit coupling. A narrow gap or an overlap can change much with the method, and these results with it.", "Within 0.3 eV of their top, the valence bands have maxima at Γ (one valley).", "BoltzTraP2 interpolated the bands from 570 k-points that symmetry leaves distinct, and misses further points in and around the overlap by about 4 meV.", "If the real crystal has a gap, even HSE06 may leave it too narrow or closed, since the structure was relaxed without one, which can move the bonds that set it.", "The undoped values hang on the overlap, and the coefficient above all on the assumption that electrons and holes have the same relaxation time. At 300, 600 and 900 K the two sets disagree even in its sign, so the bands alone don't settle it.", "The highest power factor is sought among the dopings of 10¹⁷ to 10²¹ per cm³ that give the coefficient the carriers' own sign, and leave the Fermi level within 0.5 eV of the overlap. At 300 and 600 K it is still rising at one of those limits. At 900 K there is no such doping. At 300 and 600 K its coefficient is under 100 μV/K in size, so the carriers' own conduction of heat would leave a poor thermoelectric."]}, "run_times": {"this_property": ["r²SCAN+SOC single point with band energies, 6 runs (14 atoms, 6×6×6 k-mesh): from 44 s (bands at 11 k-points) to 6.0 min (bands at 129 k-points) on 16 vCPUs (Intel Xeon), summing to 17 min.", "BoltzTraP2, band interpolation and Boltzmann transport (14 atoms, 36 bands, 570 irreducible k-points): 12 s on 4 vCPUs (AMD EPYC).", "BoltzTraP2, band interpolation and search for valleys (14 atoms, 36 bands, 570 irreducible k-points): 6 s on 4 vCPUs (AMD EPYC).", "Together these used 4.5 vCPU-hours."]}}